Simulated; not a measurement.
{"title": "H₂O replacing CH₃ on (*O)Si(CH₃)₃, on α-cristobalite SiO₂(101) with 2.4 OSiMe₃ and 2.4 OH per nm²", "sort": "exchange of an end group", "process": "chemical etching, by neutral molecules or atoms in a vacuum, with no ions, light or solvent", "equation": "(*O)Si(CH₃)₃ + H₂O(g) → (*O)Si(CH₃)₂(OH) + CH₄(g)", "notation": "A star marks an atom that is bound to the rest of the solid, a dot a dangling bond, and (g) one molecule or atom in the gas.", "surface": "α-cristobalite SiO₂(101) with 2.4 OSiMe₃ and 2.4 OH per nm².", "molecules": ["H₂O, water"], "series": [{"series": "A molecule breaks one of a surface atom's bonds (the proton's relay: none; the surface: α-cristobalite SiO₂(101) with 2.4 OSiMe₃ and 2.4 OH per nm²; the site: 1; the bond: to CH₃; the atom's end groups: (CH₃)₃; the atom's bonds to the solid: 1)", "what_changes": "the etchant", "here": "H₂O"}], "method": {"slab": "The slab was cut from the bulk crystal, with two sheets of tetrahedra. Its lowest layers are held at the bulk's places, and their cut bonds are capped with H. Its top was annealed with the learned potential PET-MAD-S 1.6, and r²SCAN+rVV10 then chose among several forms. SiMe₃ took the place of H in half of the silanols. For this record DFT relaxed all but the 40 held atoms of the slab's 160 (Si₃₆C₁₂H₄₈O₆₄), in a periodic cell of 12.86 by 12.86 Å at 99° (1.63 nm²) that is 27.5 Å high.", "dft": "Plane-wave PAW DFT, with a cutoff of 540 eV (around which the plane waves fade out), the Γ point alone, Gaussian smearing of 0.01 eV and a dipole correction. Each gas is one molecule in a box, at the same cutoff. Structures were converged on r²SCAN+rVV10's own forces, to 0.03 eV/Å unless a doubt says otherwise, by our optimiser, in which a learned potential only chooses the next point. Each energy is then a single point with a search for lower electronic states, magnetic ones included. The values in HSE06-D3(BJ), rev-vdW-DF2, RPBE and ωB97M-V are such single points on r²SCAN+rVV10's structures, and not those methods' own minima or saddles. RPBE has no dispersion term, so can put a state that dispersion binds, as it does a large adsorbed molecule, far too high.", "search": "Paths were searched with the potential PET-MAD (PET-MAD-S 1.6, learned from r²SCAN without spin), with D3(BJ) added. From 3 choices of reacting atoms it relaxed 144 poses with the bonds half made, tried to climb from 18 of them to saddles, and drove the bonds from 10 other starts, and found 23 paths, repeats included. 6 of the lowest paths were then tried in DFT. The record gives one that runs downhill from the gas if there is one, and otherwise the lowest, preferring those without side reactions. Each saddle has a negative curvature in DFT, and was followed down on both sides. A lower path, or another reaction altogether, may exist. Any barrier between the gas and the path's start wasn't searched for in DFT. Beside those counts, a second search from 40 new starts, with another learned potential, offered DFT two further paths. The lowest product was also sought by a second search, from new starts.", "clusters": "A value “on a cluster” is the slab's in ωB97M-V, plus the named method's less ωB97M-V's on C3H12O2Si, which is cut from each structure around the reacting atoms, with H on its 1 cut bonds. A gas is its own cluster. Those runs are the DFT code's, all-electron and scalar-relativistic, with the functionals in x2c-TZVPPall with added diffuse functions, and with no counterpoise correction. CCSD(T) is on restricted Hartree–Fock orbitals, with a frozen core and frozen natural orbitals, in x2c-TZVPPall, and MP2 adds the step to x2c-QZVPPall with diffuse functions, without extrapolating. Whatever the cluster leaves out, such as most of a molecule's binding by dispersion, stays the hybrid's. As a test of the cut, the change from r²SCAN+rVV10 to ωB97M-V in the barrier differs by 0.07 eV between cluster and slab, or 3% of that value.", "zero_point_terms": "They are harmonic, from the vibrations of 17 atoms at and around the reacting bonds, with all the others held.", "warnings": "The optimiser's points go through the program's interface for dynamics, which can warn of a trajectory's energy whenever the search jumps to an unrelated structure. A real change of electronic state at a given structure shows against its single point, and is then listed as a doubt."}, "known_errors": ["Where 17 saddles from the same search were set against experiments, mostly for small molecules on silicon and metals, r²SCAN+rVV10's energy from the gas was off by 0.38 eV on average (70% of their mean size), and too low in 16. Against seven measured activation energies of eliminations from silanes, halodisilanes and germanes in the gas, r²SCAN+rVV10 with zero-point terms was off by 0.18 eV on average (8%), and missed our mark on the changes between like reactions (0.28 eV off, or about 100% of their mean size). On those molecules ωB97M-V (7%) and CCSD(T) (5%) met our marks. The highest step of one atom's removal didn't predict the measured activation energies of eight whole etches of Si and SiO₂, and missed our mark. Three of those, all by halogens or their atoms, had a stage for which no path to a stable product was found, and the other five were off by 0.8 eV on average (about 80%).", "In a random 44 steps with a whole barrier, a harder search from another seed moved that by a mean 0.04 eV (3%), and lowered no highest saddle by over 0.05 eV, but in two it found only a barrier 0.3 or 0.5 eV (5 or 48%) higher. Of eight with a partial or stray path, it lowered one by 1.05 eV (75% of those barriers' mean). Of 11 with no barrier, it gave a saddle in one. ", "Energies are electronic ones, extrapolated to no smearing, with no zero-point, thermal or entropy terms and no spin–orbit coupling. They hold for this slab and coverage, and the slab's size wasn't varied for this case."], "doubts": ["Some of these results are doubtful; see the notes after them."], "reacting_bonds": {"mechanism_searched": "The reacting Si atom gains OH, and the C atom from which it parts gains H.", "site_and_mechanism": "directly", "bonds_to_form": ["Si134–O161", "C135–H162"], "bonds_to_break": ["O161–H162", "Si134–C135"]}, "outcome": "One saddle was found on the path.", "values": [{"quantity": "barrier", "definition": "The energy of the saddle less that of the path's start.", "eV": {"r²SCAN+rVV10": 2.33, "CCSD(T) on a cluster": 2.5, "HSE06-D3(BJ)": 2.41, "rev-vdW-DF2": 2.28, "RPBE": 2.32, "ωB97M-V": 2.43}, "agreement": "The slab's 4 methods with dispersion span 0.15 eV, or 6% of r²SCAN+rVV10's value.", "zero_point_term_to_add_eV": {"r²SCAN+rVV10": -0.13}}, {"quantity": "saddle's energy from the gas", "definition": "The energy of the saddle less that of the reactants apart. It's negative where the saddle lies below the gas's level.", "eV": {"r²SCAN+rVV10": 1.52, "CCSD(T) on a cluster": 1.74, "HSE06-D3(BJ)": 1.67, "rev-vdW-DF2": 1.54, "RPBE": 2.15, "ωB97M-V": 1.68}, "agreement": "The slab's 4 methods with dispersion agree on the sign, and span 0.16 eV, or 11% of r²SCAN+rVV10's value. RPBE, without dispersion, has the same sign as r²SCAN+rVV10.", "zero_point_term_to_add_eV": {"r²SCAN+rVV10": -0.01}}, {"quantity": "reverse barrier", "definition": "The energy of the saddle less that of the path's end.", "eV": {"r²SCAN+rVV10": 3.1, "CCSD(T) on a cluster": 3.3, "HSE06-D3(BJ)": 3.1, "rev-vdW-DF2": 2.99, "RPBE": 3.18, "ωB97M-V": 3.2}, "agreement": "The slab's 4 methods with dispersion span 0.21 eV, or 7% of r²SCAN+rVV10's value.", "zero_point_term_to_add_eV": {"r²SCAN+rVV10": -0.09}}, {"quantity": "adsorption energy", "definition": "The energy of the path's start less that of the reactants apart. It's negative where the gas binds, before it reacts. Only places near the reacting sites were searched.", "eV": {"r²SCAN+rVV10": -0.81, "CCSD(T) on a cluster": -0.76, "HSE06-D3(BJ)": -0.74, "rev-vdW-DF2": -0.74, "RPBE": -0.17, "ωB97M-V": -0.75}, "agreement": "The slab's 4 methods with dispersion agree on the sign, and span 0.07 eV, or 9% of r²SCAN+rVV10's value. RPBE, without dispersion, has the same sign as r²SCAN+rVV10.", "zero_point_term_to_add_eV": {"r²SCAN+rVV10": 0.12}}, {"quantity": "reaction energy", "definition": "The energy of the products apart less that of the reactants apart. It's negative where the step releases energy. The surface after was relaxed from this path's end, and may not be in its lowest form.", "eV": {"r²SCAN+rVV10": -1.64, "CCSD(T) on a cluster": -1.59, "HSE06-D3(BJ)": -1.53, "rev-vdW-DF2": -1.58, "RPBE": -1.53, "ωB97M-V": -1.55}, "agreement": "The slab's 4 methods with dispersion agree on the sign, and span 0.11 eV, or 7% of r²SCAN+rVV10's value. RPBE, without dispersion, has the same sign as r²SCAN+rVV10.", "zero_point_term_to_add_eV": {"r²SCAN+rVV10": 0.03}}, {"quantity": "reaction energy before anything leaves", "definition": "The energy of the path's end less that of the reactants apart.", "eV": {"r²SCAN+rVV10": -1.58, "CCSD(T) on a cluster": -1.56, "HSE06-D3(BJ)": -1.43, "rev-vdW-DF2": -1.45, "RPBE": -1.03, "ωB97M-V": -1.52}, "agreement": "The slab's 4 methods with dispersion agree on the sign, and span 0.15 eV, or 9% of r²SCAN+rVV10's value. RPBE, without dispersion, has the same sign as r²SCAN+rVV10.", "zero_point_term_to_add_eV": {"r²SCAN+rVV10": 0.08}}, {"quantity": "desorption energy of what leaves", "definition": "The energy of the products apart less that of the path's end. It includes the surface's relaxation afterwards, and no barrier to it was searched for.", "eV": {"r²SCAN+rVV10": -0.06, "CCSD(T) on a cluster": -0.03, "HSE06-D3(BJ)": -0.1, "rev-vdW-DF2": -0.13, "RPBE": -0.5, "ωB97M-V": -0.03}, "agreement": "The slab's 4 methods with dispersion agree on the sign, and span 0.10 eV. RPBE, without dispersion, has the same sign as r²SCAN+rVV10.", "zero_point_term_to_add_eV": {"r²SCAN+rVV10": -0.05}}], "rate_constants": {"about": "log₁₀ of rates in s⁻¹ over one saddle at one site, by harmonic transition-state theory. Each takes its method's energies, and r²SCAN+rVV10's quantum vibrations of the atoms that the zero-point terms cover, with those under 50 cm⁻¹ raised to that. The spread is that of the methods with dispersion. It isn't the whole error, since tunnelling, other paths, anharmonic motion and the other atoms' entropy are left out. None is given where a barrier is too low for the theory, or from a molecule that the method binds by under 3kT. They haven't been checked against measurements, and aren't rates of growth or etching.", "tables": [{"of": "From the gas over the saddle. It's for a free site and an ideal gas at 1 Torr, and holds while adsorbed molecules mostly desorb again. None is given where they would mostly fill the site.", "rates": [{"celsius": 250, "log10_per_second": {"r²SCAN+rVV10": -12.4, "CCSD(T) on a cluster": -14.5, "HSE06-D3(BJ)": -13.9, "rev-vdW-DF2": -12.6, "RPBE": -18.5, "ωB97M-V": -13.9}, "spread_in_decades": 2.1}, {"celsius": 600, "log10_per_second": {"r²SCAN+rVV10": -6.6, "CCSD(T) on a cluster": -7.9, "HSE06-D3(BJ)": -7.5, "rev-vdW-DF2": -6.7, "RPBE": -10.2, "ωB97M-V": -7.5}, "spread_in_decades": 1.3}]}, {"of": "From the path's start over the saddle. The molecule can desorb instead, so this doesn't rank gases by how readily they react.", "rates": [{"celsius": 25, "log10_per_second": {"r²SCAN+rVV10": -24.7, "CCSD(T) on a cluster": -27.5, "HSE06-D3(BJ)": -26.0, "rev-vdW-DF2": -23.8, "RPBE": null, "ωB97M-V": -26.4}, "spread_in_decades": 3.7}, {"celsius": 250, "log10_per_second": {"r²SCAN+rVV10": -8.7, "CCSD(T) on a cluster": -10.3, "HSE06-D3(BJ)": -9.5, "rev-vdW-DF2": -8.2, "RPBE": null, "ωB97M-V": -9.7}, "spread_in_decades": 2.1}, {"celsius": 600, "log10_per_second": {"r²SCAN+rVV10": -0.2, "CCSD(T) on a cluster": -1.2, "HSE06-D3(BJ)": -0.7, "rev-vdW-DF2": 0.1, "RPBE": null, "ωB97M-V": -0.8}, "spread_in_decades": 1.3}]}]}, "notes": ["A separate search over sites and conformers found no product of this equation alone that lies more than 0.05 eV below this path's."], "states": {"about": "All of these are r²SCAN+rVV10's, unless a key names another method. An atom's number is its place in the cell, and a bonded neighbour is any atom within about 1.3 times the sum of the covalent radii, which at a saddle can be a mere contact. Energies count from the surface before the step, with any arriving gas far away. An imaginary wavenumber is from DFT's curvature along a direction that the optimiser's model gave, so its size is a lower limit. Stiff vibrations are the harmonic ones above 1300 cm⁻¹, of the atoms around the reacting bonds alone. A slab's gap and edges are those of the whole thin slab at its k-points, surface states and underside included, so they aren't the material's own. Where a molecule has no bound empty level, its LUMO is a state of its box. The dipole is the whole cell's, and is positive where its positive end is on top.", "in_order": [{"state": "the surface before the step", "is": "a minimum", "lengths_Å": {"Si134–C135": 1.86}, "bonded_neighbours_Å": {"Si134": "O133 1.66, C139 1.86, C135 1.86, C143 1.86", "C135": "H138 1.09, H137 1.09, H136 1.09, Si134 1.86"}, "bader_charges_e": {"Si134": 3.06, "C135": -0.75}, "gap_eV": {"r²SCAN+rVV10": 5.93, "HSE06-D3(BJ)": 6.74}, "band_edges_from_the_vacuum_eV": {"r²SCAN+rVV10": {"highest_filled": -6.86, "lowest_empty": -0.93}, "HSE06-D3(BJ)": {"highest_filled": -7.51, "lowest_empty": -0.78}}, "dipole_e_Å": 0.44}, {"state": "the arriving gas", "is": "a molecule of H₂O", "lengths_Å": {"O161–H162": 0.96}, "stiff_vibrations_per_cm": [1642, 3811, 3913], "bonded_neighbours_Å": {"O161": "H162 0.96, H163 0.96", "H162": "O161 0.96"}, "bader_charges_e": {"O161": -1.13, "H162": 0.57}, "homo_lumo_gap_eV": {"r²SCAN+rVV10": 7.22, "HSE06-D3(BJ)": 7.97}}, {"state": "the path's start", "is": "a minimum", "energy_eV": -0.81, "lengths_Å": {"Si134–O161": 4.75, "C135–H162": 5.2, "O161–H162": 0.97, "Si134–C135": 1.86}, "bonded_neighbours_Å": {"Si134": "O133 1.66, C143 1.85, C139 1.86, C135 1.86", "C135": "H136 1.09, H138 1.09, H137 1.09, Si134 1.86", "O161": "H163 0.97, H162 0.97", "H162": "O161 0.97"}, "bader_charges_e": {"Si134": 3.06, "C135": -0.77, "O161": -1.22, "H162": 0.61, "sum over the atoms from the gas": 0.01}, "gap_eV": {"r²SCAN+rVV10": 5.94, "HSE06-D3(BJ)": 6.76}, "dipole_e_Å": 0.41}, {"state": "the saddle", "is": "a saddle", "energy_eV": 1.52, "lengths_Å": {"Si134–O161": 1.82, "C135–H162": 1.55, "O161–H162": 1.1, "Si134–C135": 2.22}, "angles_deg": {"H162–O161–Si134": 78, "C135–Si134–O161": 76, "O161–H162–C135": 143, "Si134–C135–H162": 58}, "imaginary_wavenumber_per_cm": 1019, "bonded_neighbours_Å": {"Si134": "O133 1.68, O161 1.82, C139 1.87, C143 1.90, C135 2.22", "C135": "H136 1.09, H137 1.09, H138 1.10, Si134 2.22", "O161": "H163 0.98, H162 1.10, Si134 1.82", "H162": "O161 1.10"}, "bader_charges_e": {"Si134": 3.08, "C135": -0.57, "O161": -1.38, "H162": 0.57}, "gap_eV": {"r²SCAN+rVV10": 4.5, "HSE06-D3(BJ)": 5.28}, "dipole_e_Å": 0.26}, {"state": "the path's end", "is": "a minimum", "energy_eV": -1.58, "lengths_Å": {"Si134–O161": 1.64, "C135–H162": 1.09, "O161–H162": 3.52, "Si134–C135": 3.97}, "bonded_neighbours_Å": {"Si134": "O161 1.64, O133 1.66, C139 1.85, C143 1.86", "C135": "H162 1.09, H138 1.09, H137 1.09, H136 1.09", "O161": "H163 0.97, Si134 1.64", "H162": "C135 1.09"}, "bader_charges_e": {"Si134": 3.15, "C135": -0.01, "O161": -1.46, "H162": 0.02}, "gap_eV": {"r²SCAN+rVV10": 5.93, "HSE06-D3(BJ)": 6.8}, "dipole_e_Å": 0.33}, {"state": "the surface after the step", "is": "a minimum", "lengths_Å": {"Si134–O161": 1.65}, "bonded_neighbours_Å": {"Si134": "O161 1.65, O133 1.66, C139 1.84, C143 1.85", "O161": "H163 0.98, Si134 1.65"}, "bader_charges_e": {"Si134": 3.15, "O161": -1.48}, "gap_eV": {"r²SCAN+rVV10": 5.98, "HSE06-D3(BJ)": 6.76}, "band_edges_from_the_vacuum_eV": {"r²SCAN+rVV10": {"highest_filled": -6.88, "lowest_empty": -0.9}, "HSE06-D3(BJ)": {"highest_filled": -7.54, "lowest_empty": -0.78}}, "dipole_e_Å": 0.49}, {"state": "the leaving gas", "is": "a molecule of CH₄", "lengths_Å": {"C135–H162": 1.09}, "bonded_neighbours_Å": {"C135": "H136 1.09, H162 1.09, H137 1.09, H138 1.09", "H162": "C135 1.09"}, "bader_charges_e": {"C135": 0.02, "H162": -0.01}, "homo_lumo_gap_eV": {"r²SCAN+rVV10": 9.73, "HSE06-D3(BJ)": 10.18}}]}, "structures": {"about": "Positions in Å of the reacting groups and the atoms that hold them, with the vacuum along +z. The minima and saddles are r²SCAN+rVV10's. The slab is periodic in its plane, so two bonded atoms may be printed a cell apart.", "the path's start": "O133 8.78 8.31 14.34; Si134 8.06 8.15 15.83; C135 7.39 6.42 16.00; H136 8.17 5.65 16.03; H137 6.84 6.36 16.94; H138 6.68 6.19 15.21; C139 9.31 8.51 17.16; C143 6.70 9.40 15.97; O161 3.58 9.57 15.11; H162 4.14 10.36 14.99; H163 2.72 9.86 14.77", "the saddle": "O133 8.75 8.25 14.31; Si134 8.24 8.92 15.76; C135 7.11 7.03 16.03; H136 8.02 6.44 15.92; H137 6.74 6.83 17.05; H138 6.39 6.59 15.32; C139 9.08 8.57 17.39; C143 8.89 10.68 15.47; O161 6.49 9.45 15.79; H162 6.39 8.36 15.72; H163 6.13 10.05 15.10", "the path's end": "O133 8.80 8.47 14.38; Si134 8.52 9.41 15.72; C135 6.76 5.85 15.76; H136 7.34 6.62 15.25; H137 7.41 5.22 16.37; H138 6.23 5.25 15.03; C139 8.94 8.46 17.25; C143 9.55 10.95 15.55; O161 6.91 9.71 15.82; H162 6.02 6.36 16.39; H163 6.48 10.22 15.12"}, "notes_on_the_results": {"doubts": ["The groups are crowded, and this is one of several ways to place them.", "The products apart lie below the path's end, so the surface or the molecule has rearranged, and the desorption energy is no plain binding energy."]}, "run_times": ["search for the step's paths with the learned potential PET-MAD and D3(BJ) (163 atoms): 5,462 s on 16 vCPUs (AMD EPYC).", "starts for a second search with the learned potential PET-MAD and D3(BJ) (163 atoms): 475 s on 8 vCPUs (AMD EPYC).", "searches for saddles and their ends with a learned potential, and not DFT (163 atoms): 78 s on one shared H100.", "single points on a second search's paths with the learned potential PET-MAD and D3(BJ) (163 atoms): 174 s on 4 vCPUs (AMD EPYC).", "r²SCAN+rVV10 relaxation, with the learned potential PET-MAD choosing the steps, 8 runs (158 to 163 atoms): 45 to 203 s each on 16 vCPUs (AMD EPYC, Intel Xeon).", "r²SCAN+rVV10 single point, with a search for lower electronic states, 11 runs (158 to 163 atoms): 78 to 205 s each on 16 vCPUs (AMD EPYC, Intel Xeon).", "r²SCAN+rVV10 relaxation of a molecule in the DFT code, with the learned potential PET-MAD choosing the steps, 3 runs (3 to 5 atoms): 9 to 31 s each on 8 vCPUs (AMD EPYC).", "r²SCAN+rVV10 single point of a molecule in the DFT code, with a search for lower electronic states, 3 runs (3 to 5 atoms): 13 to 28 s each on 8 vCPUs (AMD EPYC).", "r²SCAN+rVV10 search for saddles and their ends in the DFT code, with the learned potential PET-MAD choosing the steps (163 atoms): 1,835 s on 16 vCPUs (Intel Xeon).", "search for the lowest product with the learned potential PET-MAD and D3(BJ) (163 atoms): 476 s on 16 vCPUs (Intel Xeon).", "first guesses at the step's saddles with the learned potential PET-MAD and D3(BJ) (163 atoms): 409 s on 16 vCPUs (Intel Xeon).", "relaxations with a learned potential, and not DFT (158 atoms): 45 s on one shared H100.", "checks of the proposed structures with the learned potential PET-MAD and D3(BJ) (163 atoms): 66 s on 8 vCPUs (Intel Xeon).", "rev-vdW-DF2 single point of a molecule in the DFT code, with a search for lower electronic states, 2 runs (3 to 5 atoms): 9 to 11 s each on 8 vCPUs (AMD EPYC).", "RPBE single point of a molecule in the DFT code, with a search for lower electronic states, 2 runs (3 to 5 atoms): 6 to 13 s each on 8 vCPUs (AMD EPYC).", "HSE06-D3(BJ) single point of a molecule in the DFT code, with a search for lower electronic states, 2 runs (3 to 5 atoms): 11 to 12 s each on 8 vCPUs (AMD EPYC).", "ωB97M-V single point of a molecule in the DFT code, with a search for lower electronic states, 2 runs (3 to 5 atoms): 30 to 47 s each on 8 vCPUs (AMD EPYC).", "rev-vdW-DF2 single point, with a search for lower electronic states (160 atoms): 58 s on 16 vCPUs (AMD EPYC).", "RPBE single point, with a search for lower electronic states (160 atoms): 34 s on 16 vCPUs (AMD EPYC).", "HSE06-D3(BJ) single point, with a search for lower electronic states (160 atoms): 24 s on one H200.", "ωB97M-V single point, with a search for lower electronic states (160 atoms): 29 s on one H200.", "rev-vdW-DF2 single points on 4 structures in the DFT code, with a search for lower electronic states (163 atoms): 396 s on 16 vCPUs (Intel Xeon).", "RPBE single points on 4 structures in the DFT code, with a search for lower electronic states (163 atoms): 154 s on 16 vCPUs (AMD EPYC).", "HSE06-D3(BJ) single points on 4 structures in the DFT code, with a search for lower electronic states (163 atoms): 58 s on one H200.", "ωB97M-V single points on 4 structures in the DFT code, with a search for lower electronic states (163 atoms): 119 s on one H200.", "r²SCAN+rVV10 force constants by finite differences in the DFT code, 5 runs (158 to 163 atoms): 824 to 1,479 s each on 16 vCPUs (AMD EPYC, Intel Xeon).", "r²SCAN+rVV10 force constants by finite differences in the DFT code, 2 runs (3 to 5 atoms): 32 to 98 s each on 8 vCPUs (AMD EPYC).", "single points of a molecule or a capped cluster in HSE06-D3(BJ), ωB97M-V, r²SCAN+rVV10, in a triple-zeta basis, in the DFT code, 7 runs (3 to 18 atoms): 2 to 14 s each on 8 vCPUs (AMD EPYC).", "CCSD(T) of a molecule or a capped cluster in a triple-zeta basis, with MP2 in a quadruple-zeta one, in the DFT code, 4 runs (3 to 15 atoms): 3 to 119 s each on 8 vCPUs (AMD EPYC).", "CCSD(T) of a molecule or a capped cluster in a triple-zeta basis, with MP2 in a quadruple-zeta one, in the DFT code, 3 runs (18 atoms): 41 to 90 s each on 16 vCPUs (AMD EPYC, Intel Xeon)."]}